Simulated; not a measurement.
{"formula": "CsTmSiS4", "space_group": "P2_12_12_1", "property": "relaxed structure and formation energy", "method": {"name": "r²SCAN+rVV10", "program": "our DFT code", "known_error": "On compounds with a large volume per atom in our tests, it missed measured formation enthalpies by 0.06 eV per atom and volumes by 1.7% on average. Its competing phases and elements may have used any of our builds. Put on one zero, their energies agreed within 0.13 meV per atom in nine of ten, but about one magnetic run in fifty ended in another state."}, "notes": ["A learned potential took the relaxation's first steps, and DFT finished it. No distortion of lower symmetry was looked for, except any that an order of spins or orbitals brings, so the crystal may be unstable against one.", "The hull is built from a list of measured and predicted phases of these elements, in the same method. Most of those were relaxed by a learned potential and then loosely by DFT, which in a few left the potential's cell as it was.", "A label such as S1 counts that element's sites, in the structure's order.", "Tm is calculated as trivalent, with its 4f electrons held in the core, so their moment and levels are left out. Its PAW file is pslibrary's, regenerated with an added f projector that was set by agreement with VASP.", "Holding 4f in the core leaves false steps in formation energy from one lanthanide to the next. The energy above the hull mostly cancels these steps. A frozen 4f shell overstates the lanthanides' contraction. In our r²SCAN tests against measured cells, insulators' volumes were typically 2% too large with Pr or Nd and 1 to 2% too small with Dy to Tm, against 0.5% too large with Y, La or Lu. Tm's empty 4f level may really lie below the conduction band, and narrow the gap.", "The gap in r²SCAN+rVV10 is usually too narrow, unless a real 4f level lies inside it."], "values": {"formation_energy_eV_per_atom": -1.679, "energy_above_hull_meV_per_atom": 0, "band_gap_eV": 3.33, "gap_is_direct": false, "least_direct_gap_eV": 3.36, "density_g_per_cm3": 4.2, "volume_Å3_per_atom": 25.9, "magnetic_order_without_4f_moments": "none", "dimensions_of_bonding": 3, "is_polar": false, "nearest_neighbours_Å": {"Si–S": 2.1, "Tm–S": 2.72, "Cs–S": 3.4}, "neighbours": {"Cs": "9 S at 3.40 to 4.13 Å and 1 Si at 3.93 Å [1 more S at 4.41 Å]", "Tm": "7 S at 2.72 to 2.92 Å", "Si": "4 S (1 at 2.10, 1 at 2.12 and 2 at 2.13 Å) [SiS₄ tetrahedron, angles 103 to 116°]", "S1": "1 Si at 2.10 Å, 1 Tm at 2.75 Å and 4 Cs (1 at 3.49, 2 at 3.55 and 1 at 4.13 Å)", "S2 and S3": "1 Si at 2.13 Å, 2 Tm at 2.75 to 2.85 Å and 2 Cs at 3.61 to 3.81 Å", "S4": "1 Si at 2.12 Å, 2 Tm at 2.72 and 2.92 Å and 1 Cs at 3.40 Å"}, "shortest_distances_of_other_pairs_Å": {"Tm–Si": 3.3}, "lowest_mixture_of_other_formulas": [{"formula": "Cs2Si2S5", "space_group": "C2/c", "share_of_atoms": 0.643, "formation_energy_eV_per_atom": -1.208, "structure_is_by_analogy": true}, {"formula": "Tm2S3", "space_group": "Ia-3", "share_of_atoms": 0.357, "formation_energy_eV_per_atom": -2.415, "structure_is_from": "the Materials Project"}], "energy_above_that_mixture_meV_per_atom": -41}, "measured": ["Measured at an unlisted temperature: a = 6.303 Å, b = 6.647 Å and c = 17.629 Å (Hartenbach and Schleid, Zeitschrift für anorganische und allgemeine Chemie 629, 394, 2003; COD 1535060). The relaxed volume is 1.8% smaller. In the measured cell, the relaxed fractional coordinates put every atom within 0.04 Å of its measured place.", "Measured on CsTmSiS4 (orthorhombic): density 4.12 g/cm³ (from X-ray cell).", "Measured on CsTmSiS4 (phase not stated): density 4.12 g/cm³ (X-ray density, orthorhombic).", "Measured: volume 26.38 Å³/atom (diffraction)."], "structure": {"cell": {"a": 6.25, "b": 6.625, "c": 17.516}, "sites": [["Cs", "4a", 0.0009, 0.0104, 0.0309], ["Tm", "4a", 0.2081, 0.5185, 0.7282], ["Si", "4a", 0.2099, 0.0211, 0.3321], ["S", "4a", 0.0578, 0.5158, 0.0958], ["S", "4a", 0.0632, 0.7458, 0.8523], ["S", "4a", 0.1011, 0.2454, 0.8431], ["S", "4a", 0.1039, 0.0787, 0.2194]], "relaxed_in": "r²SCAN+rVV10", "before_relaxation": {"source": "a measured one from the Crystallography Open Database", "space_group": "P2_12_12_1", "cell": {"a": 6.303, "b": 6.647, "c": 17.629}, "sites": [["Cs", "4a", 0.0046, 0.0079, 0.0313], ["Tm", "4a", 0.2084, 0.5194, 0.7283], ["Si", "4a", 0.2094, 0.0181, 0.332], ["S", "4a", 0.0566, 0.5129, 0.0964], ["S", "4a", 0.0669, 0.748, 0.8525], ["S", "4a", 0.1012, 0.2459, 0.8435], ["S", "4a", 0.1053, 0.0744, 0.2198]]}}, "notes_on_the_results": {"notes": ["Through its 7 S, Tm shares edges with 2 Tm and 3 Si, and corners with 2 Tm and 1 Si. Through its 4 S, Si shares edges with 3 Tm, and a corner with 1 Tm. That count leaves out Cs.", "The formation energy is relative to bcc Cs, hcp Tm (taken without spin, though weak 5d moments would lower that metal by about 25 meV per atom in r²SCAN with 4f frozen), diamond Si and orthorhombic S₈.", "Another structure of this formula, one built by analogy with a form of CsCeSiS₄, in space group Pnma, lies 10 meV per atom above the crystal.", "The relaxed crystal is itself among the listed phases, one from the Materials Project, and the Materials Project or the COD lists a sample in its space group.", "No moments survive from a start with parallel spins.", "The band gap is indirect, from a point near k = (0.33, 0, 0) to the zone-boundary point k = (0.5, 0, 0.5). At their nearest, the two edges' k-points lie 0.25 Å⁻¹ apart. The least direct gap lies at a point near k = (0.44, 0, 0). Here k is in the reciprocal axes of the conventional cell."]}, "run_times": {"relaxation_and_ground_state": ["The learned potential PET-OMat, first guess at the structure, which DFT may not use (28 atoms): 7 s on 4 vCPUs (AMD EPYC).", "Our DFT code, r²SCAN+rVV10 single point, 2 runs (28 atoms): 17 s (12 k-points, spin-polarised) and 24 s (60 k-points) on 16 vCPUs (AMD EPYC).", "Our DFT code, r²SCAN+rVV10 relaxation (28 atoms, 12 k-points, 7 steps): 21 s on 16 vCPUs (AMD EPYC).", "Our DFT code, r²SCAN+rVV10 single point with band energies, 3 runs (28 atoms, 18 k-points): from 17 s (bands at 14 k-points) to 57 s (bands at 36 k-points) on 16 vCPUs, summing to 92 s.", "Together these used 42 vCPU-minutes."]}}